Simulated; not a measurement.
{"formula": "WCr", "space_group": "Imma", "property": "Bader charges", "method": {"name": "r²SCAN, with Bader's analysis of the density", "program": "our DFT code", "known_error": "In our tests on over 100 crystals, our DFT code's and VASP's mean charges of an element differed by 0.01 e in the median, and by about 0.3 e at most, in perchlorates, where our DFT code's match a calculation with all the electrons."}, "notes": ["A Bader charge is not an oxidation state: in a salt it's usually smaller, and in an alloy it also counts how the atoms share the space.", "Our own script averages the atoms' charges, and gives any maximum of the density on a bond between two like atoms of a non-metal or metalloid to those atoms.", "Electrons between the atoms, as in an electride, count as an atom's unless the density has a maximum there.", "The values leave out spin–orbit coupling.", "The remaining notes are on the crystal's structure and ground state.", "r²SCAN puts the magnetic metals Cr, Fe and Co too low in energy beside many of their compounds, so one that has been made can seem unstable, most of all where that element is among its competing phases.", "r²SCAN can give a metal moments that are too large, or that the real one lacks, and can choose the wrong order."], "caution": "The crystal's structure or ground state is in some doubt; see the notes after the results.", "structure": {"cell": {"a": 3.036, "b": 4.277, "c": 8.588}, "sites": [["W", "4e", 0, 0.25, 0.1234], ["Cr", "4e", 0, 0.25, 0.625]], "relaxed_in": "r²SCAN", "starting_structure": "a calculated one from the Alexandria database"}, "values": {"mean_charges_e": {"W": -0.3, "Cr": 0.3}, "mean_basin_volumes_Å3": {"W": 16.8, "Cr": 11.1}}, "ground_state": {"method": "r²SCAN", "program": "our DFT code", "energy_above_hull_meV_per_atom": 183, "magnetic_order": "antiferromagnetic"}, "notes_on_the_results": {"notes": ["The remaining notes are on the crystal's structure and ground state.", "Another structure of this formula, one from Alexandria in space group Pm-3m, lies 39 meV per atom below the crystal."]}, "run_times": {"this_property": ["Our DFT code, r²SCAN single point with Bader charges (8 atoms, 800 k-points, spin-polarised): 37 s on 16 vCPUs (Intel Xeon)."]}}